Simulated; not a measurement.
{"formula": "FeCo5", "space_group": "P-3m1", "property": "electric field gradients and quadrupole couplings", "method": {"name": "r²SCAN", "program": "dft", "known_error": "In our tests on 74 crystals, none a known magnet or with a U, 83 quadrupole couplings lay typically 10% from the measured ones, but small ones can be far off, and in four salts with nearly degenerate d orbitals Fe's Mössbauer splittings were mostly 1.6 to 3 times too large."}, "notes": ["The gradients are for atoms at rest. Vzz is the tensor's principal value of largest size. A coupling is the size of eQVzz/h, for the isotope's tabulated quadrupole moment Q (Stone, IAEA, INDC(NDS)-0833, 2021). A site's number counts its element's sites in the structure's order.", "The gradients are those of the magnetic state, whose order, uneven filling of the orbitals or slight distortion can give a site a gradient or an asymmetry that the structure's symmetry forbids. Where it makes a site's atoms differ, the largest is given. An NQR line leaves out the hyperfine field of that order, which would split it.", "The remaining notes are on the crystal's structure and ground state.", "r²SCAN puts the magnetic metals Cr, Fe and Co too low in energy beside many of their compounds, so one that has been made can seem unstable, most of all where that element is among its competing phases.", "r²SCAN can give a metal moments that are too large, or that the real one lacks, and can choose the wrong order."], "caution": "Some of these results are doubtful; see the notes after them.", "structure": {"cell": {"a": 3.972, "c": 4.878}, "sites": [["Fe", "1a", 0, 0, 0], ["Co", "1b", 0, 0, 0.5], ["Co", "2d", "1/3", "2/3", 0.1655], ["Co", "2d", "1/3", "2/3", 0.6614]], "relaxed_in": "r²SCAN", "starting_structure": "a calculated one from the Alexandria database"}, "values": {"sites": {"Fe": {"Vzz_1e21_V_per_m2": 0.73, "asymmetry": 0.0}, "Co1": {"Vzz_1e21_V_per_m2": -1.14, "asymmetry": 0.0, "Vzz_axis": "along c (towards a neighbouring Fe)", "isotope": "59Co", "quadrupole_coupling_size_MHz": 11.6, "highest_NQR_line_MHz": 2.48}, "Co2": {"Vzz_1e21_V_per_m2": 0.94, "asymmetry": 0.0, "Vzz_axis": "along c (towards a neighbouring Co)", "isotope": "59Co", "quadrupole_coupling_size_MHz": 9.56, "highest_NQR_line_MHz": 2.05}, "Co3": {"Vzz_1e21_V_per_m2": 0.52, "asymmetry": 0.0, "Vzz_axis": "along c (towards a neighbouring Co)", "isotope": "59Co", "quadrupole_coupling_size_MHz": 5.29, "highest_NQR_line_MHz": 1.13}}}, "ground_state": {"method": "r²SCAN", "program": "dft", "energy_above_hull_meV_per_atom": 9, "magnetic_order": "ferromagnetic"}, "notes_on_the_results": {"notes": ["By Löwdin's projections, Co1's d orbitals hold 7.73 electrons, and dxy + dx²−y² − (dxz + dyz)/2 − dz² is −0.06, with z along the axis of Vzz; Co2's d orbitals hold 7.75 electrons, and dxy + dx²−y² − (dxz + dyz)/2 − dz² is +0.03, with z along the axis of Vzz; Co3's d orbitals hold 7.72 electrons, and dxy + dx²−y² − (dxz + dyz)/2 − dz² is +0.02, with z along the axis of Vzz. These counts move charge from anions to cations, so they compare only between sites with like neighbours, and to about 0.03 electron. A positive imbalance makes Vzz more positive, but uneven p orbitals, which aren't counted, often outweigh it.", "At Fe, a coarser mesh of k-points may change the gradient by up to a quarter, or by 0.04 × 10²¹ V/m² where it is small."]}, "run_times": {"this_property": ["r²SCAN single point with electric field gradients, 2 runs (6 atoms, spin-polarised): 59 s (6,174 k-points) and 68 s (3,328 k-points) on 16 vCPUs (Intel Xeon).", "r²SCAN single point (6 atoms, 1,470 k-points, spin-polarised): 39 s on 4 vCPUs (AMD EPYC).", "Together these used 36 vCPU-minutes."]}}